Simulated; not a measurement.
{"material": "amorphous B₇₈H₂₂ at 1.967 g/cm³", "family": "covalent amorphous films", "design": {"base": "B", "second": "H", "second_percent": 22, "third": null, "third_percent": 0, "fourth": null, "fourth_percent": 0, "packing": 90}, "nominal_atomic_percent": {"B": 78.0, "H": 22.0}, "method": "One cell of this glass, which learned potentials quenched from the melt and DFT then relaxed. One cell's values scatter about the glass's. Springs hindered gas molecules from forming while it was hot, and where there is Si they also hinder any O from bonding to C or H. The density is an input. So fast a quench leaves far more dangling bonds than a real film has, and the composition may really crystallise or unmix. VASP then calculated the cells in r²SCAN+rVV10 at one k-point, without spin. A cell counts as relaxed if no force is over 0.15 eV/Å. A learned potential proposes how the ions follow a strain or a field, and directions in which it slides are pinned. That can leave one cell's modulus a fifth too high. The moduli are Voigt's averages, an upper bound. Neighbours are counted within 0.4 Å of the sum of their covalent radii but not across four-membered rings, and their means are over the atoms other than hydrogen. The mean bond length averages each kind of bond's median, and leaves out bonds to hydrogen. The formation energy is from the elements' crystals and molecules, whose runs had their own cutoff and k-meshes, with no correction. The electrons' responses are plain r²SCAN's. The spectrum is of independent electrons on a finer mesh, with the empty bands raised by HSE06's shift. The index is at 633 nm, from ε∞ in a finite field, with that spectrum's dispersion. A defect's absorption can pull a cell's index below √ε∞.", "check_against_measurements": {"summary": "Against measurements on deposited films, at their measured densities, this method's mean error, and its root-mean-square error in a change, were: Young's modulus 15% high and 31% (9 cases, and 4 with no value); index 31% high and 76% (10 cases, and 7 with no value); dielectric constant κ 4% low and 23% (13 cases, and 1 with no value). Over amorphous materials of all sorts, they were 1% high and 2% for 50 bond lengths, and 1% high and 13% for 53 coordination numbers. The index did no better than predicting no change. No formation energy or thermal conductivity was compared.", "properties": {"Young's modulus": {"bar": "missed, with an error in a change of 31%, against a bar of 22% and 143% for predicting no change", "least_change_taken_as_resolved": "37%"}, "dielectric constant κ": {"bar": "missed, with an error in a change of 23%, against a bar of 15% and 40% for predicting no change", "least_change_taken_as_resolved": "27%"}, "mean bond length": {"bar": "missed, with an error in a change of 2.7% among films, against a bar of 2% and 22% for predicting no change", "least_change_taken_as_resolved": "4%"}, "mean coordination number": {"bar": "missed, with an error in a change of 13% (15% among films), against a bar of 10% and 69% for predicting no change", "least_change_taken_as_resolved": "17%"}}, "failed": {"refractive index": "an error in a change of 76%, against a bar of 3.5% and 18% for predicting no change"}}, "caution": "Some of these results are doubtful; see the notes after them.", "atoms_in_the_cell": {"B": 92, "H": 26}, "density_g_per_cm3": 1.967, "youngs_modulus_gpa": 222.775, "mean_coordination": 6.196, "mean_bond_length_angstrom": 1.778, "formation_energy_ev_per_atom": 0.081, "pressure_gpa": 4.983, "bulk_modulus_gpa": 126.589, "shear_modulus_gpa": 92.308, "electronic_dielectric_constant": 7.625, "hse06_gap_between_levels_at_gamma_ev": 1.014, "failures": [], "structure_from_the_learned_potential": {"cubic_cell_side_angstrom": 9.516, "positions_angstrom": {"B": [[7.841, 1.454, 8.065], [4.16, 6.399, 5.395], [0.917, 1.584, 6.171], [0.768, 1.846, 3.243], [3.842, 1.109, 7.457], [4.697, 5.155, 9.054], [6.956, 7.399, 6.078], [0.175, 3.413, 2.483], [3.867, 3.589, 5.359], [3.347, 8.011, 8.09], [0.932, 0.134, 8.537], [2.564, 0.056, 1.445], [5.809, 1.122, 3.221], [5.513, 4.063, 4.645], [8.896, 4.435, 3.724], [8.092, 6.087, 5.943], [7.288, 3.423, 4.187], [7.225, 1.133, 6.375], [5.609, 6.894, 6.854], [4.242, 8.04, 3.306], [4.205, 7.839, 6.373], [8.46, 7.565, 6.857], [0.417, 4.136, 7.347], [4.09, 1.923, 3.202], [7.987, 7.415, 3.415], [4.557, 2.717, 7.377], [6.96, 4.161, 7.434], [5.4, 9.183, 2.07], [3.299, 1.584, 1.634], [1.057, 9.472, 6.696], [2.299, 0.919, 3.06], [4.796, 4.971, 6.028], [3.905, 1.939, 5.852], [7.224, 3.318, 5.914], [2.008, 5.023, 7.369], [5.629, 9.045, 3.932], [1.065, 2.623, 7.436], [8.794, 1.004, 3.755], [9.511, 1.262, 7.579], [0.889, 3.464, 4.092], [8.409, 4.567, 6.577], [0.107, 6.763, 5.732], [4.979, 7.947, 8.015], [6.498, 2.432, 7.317], [4.161, 0.278, 0.787], [6.955, 8.26, 4.528], [5.674, 6.526, 8.642], [7.716, 8.982, 5.909], [5.61, 5.764, 4.533], [0.18, 2.034, 4.839], [8.52, 8.948, 4.269], [7.98, 1.981, 4.959], [3.828, 8.349, 1.622], [1.499, 7.951, 5.449], [4.246, 8.886, 4.956], [3.924, 6.736, 9.201], [4.296, 6.394, 3.654], [7.371, 3.03, 8.745], [2.512, 8.423, 2.662], [4.046, 3.541, 3.646], [5.058, 4.897, 3.133], [2.475, 4.207, 4.362], [2.459, 9.436, 7.787], [0.935, 1.773, 8.91], [8.744, 1.907, 2.275], [7.319, 1.919, 3.318], [8.476, 4.389, 8.323], [3.325, 5.015, 2.999], [2.454, 1.081, 6.342], [5.636, 5.194, 7.546], [2.981, 5.111, 5.816], [0.061, 7.54, 4.131], [7.93, 3.467, 2.557], [0.883, 7.49, 2.349], [5.018, 1.443, 1.732], [1.587, 6.387, 6.442], [2.966, 5.158, 8.81], [2.695, 8.827, 4.245], [8.716, 6.036, 4.283], [9.391, 8.529, 5.724], [2.708, 6.019, 4.283], [4.93, 0.953, 4.735], [4.091, 4.317, 7.66], [7.08, 6.532, 4.619], [4.249, 9.443, 8.651], [9.096, 2.761, 8.502], [1.761, 7.394, 3.802], [3.215, 0.867, 4.652], [2.107, 6.648, 8.209], [5.382, 1.351, 6.521], [8.915, 3.524, 5.215], [2.493, 7.841, 6.778]], "H": [[7.779, 7.363, 2.25], [0.275, 2.44, 0.224], [7.325, 4.051, 1.737], [0.339, 8.804, 9.106], [7.554, 0.589, 8.833], [5.582, 8.975, 8.444], [5.659, 2.227, 1.123], [2.432, 4.608, 0.198], [0.309, 8.405, 1.879], [3.847, 2.086, 8.306], [6.339, 8.639, 1.59], [8.549, 5.297, 9.089], [6.831, 3.096, 0.262], [2.807, 2.526, 1.101], [2.761, 5.083, 1.963], [3.829, 7.156, 0.937], [8.67, 7.54, 8.02], [5.782, 4.897, 2.207], [5.044, 4.517, 0.47], [0.739, 3.944, 1.578], [0.864, 6.419, 1.837], [8.6, 1.276, 1.286], [1.218, 6.96, 8.925], [1.916, 2.493, 8.514], [6.661, 6.693, 9.277], [1.628, 9.49, 0.764]]}}, "structure_relaxed_by_dft": {"cubic_cell_side_angstrom": 9.516, "positions_angstrom": {"B": [[7.776, 1.405, 8.063], [4.186, 6.416, 5.382], [0.891, 1.509, 6.228], [0.774, 1.853, 3.272], [3.827, 1.116, 7.439], [4.633, 5.145, 9.036], [6.953, 7.416, 6.093], [0.206, 3.433, 2.512], [3.919, 3.589, 5.482], [3.35, 8.021, 8.072], [0.965, 0.093, 8.562], [2.534, 0.141, 1.48], [5.833, 1.131, 3.2], [5.554, 4.052, 4.717], [8.919, 4.456, 3.751], [8.128, 6.122, 5.956], [7.341, 3.449, 4.205], [7.149, 1.145, 6.385], [5.599, 6.88, 6.854], [4.282, 8.021, 3.225], [4.202, 7.873, 6.356], [8.489, 7.618, 6.817], [0.412, 4.107, 7.226], [4.12, 1.926, 3.203], [7.989, 7.421, 3.39], [4.45, 2.758, 7.243], [6.945, 4.148, 7.465], [5.413, 9.222, 2.034], [3.304, 1.632, 1.647], [1.143, 9.386, 6.697], [2.276, 0.96, 3.066], [4.858, 5.051, 6.043], [3.922, 1.828, 5.848], [7.222, 3.321, 5.902], [1.965, 5.051, 7.323], [5.622, 9.044, 3.881], [1.004, 2.574, 7.484], [8.802, 1.02, 3.757], [9.499, 1.181, 7.627], [0.905, 3.475, 4.143], [8.382, 4.622, 6.612], [0.136, 6.785, 5.673], [4.956, 7.939, 8.024], [6.492, 2.44, 7.302], [4.135, 0.308, 0.784], [6.944, 8.277, 4.502], [5.648, 6.52, 8.665], [7.73, 8.988, 5.848], [5.642, 5.746, 4.529], [0.195, 2.02, 4.89], [8.528, 8.958, 4.209], [7.993, 1.975, 4.996], [3.793, 8.405, 1.619], [1.476, 7.982, 5.447], [4.265, 8.866, 4.906], [3.879, 6.73, 9.166], [4.331, 6.382, 3.631], [7.364, 3.008, 8.745], [2.5, 8.44, 2.666], [4.077, 3.5, 3.725], [5.087, 4.84, 3.167], [2.499, 4.191, 4.427], [2.484, 9.451, 7.825], [0.922, 1.737, 8.943], [8.752, 1.923, 2.285], [7.334, 1.945, 3.34], [8.452, 4.333, 8.344], [3.351, 4.957, 3.042], [2.448, 1.075, 6.306], [5.639, 5.186, 7.57], [3.014, 5.154, 5.842], [0.082, 7.556, 4.056], [7.963, 3.489, 2.568], [0.948, 7.452, 2.355], [5.015, 1.487, 1.714], [1.629, 6.423, 6.404], [2.904, 5.136, 8.772], [2.654, 8.86, 4.249], [8.733, 6.067, 4.264], [9.392, 8.556, 5.664], [2.758, 6.012, 4.298], [4.919, 0.935, 4.682], [4.044, 4.353, 7.574], [7.086, 6.533, 4.615], [4.221, 9.481, 8.637], [9.049, 2.661, 8.502], [1.81, 7.36, 3.797], [3.226, 0.854, 4.613], [2.094, 6.658, 8.21], [5.38, 1.321, 6.504], [8.932, 3.542, 5.268], [2.454, 7.884, 6.806]], "H": [[7.783, 7.348, 2.226], [0.293, 2.309, 0.32], [7.37, 4.073, 1.74], [0.433, 8.751, 9.174], [7.435, 0.551, 8.834], [5.538, 8.951, 8.513], [5.606, 2.298, 1.093], [2.338, 4.584, 0.144], [0.368, 8.322, 1.804], [3.756, 2.146, 8.218], [6.329, 8.708, 1.473], [8.607, 5.203, 9.142], [6.863, 3.053, 0.281], [2.833, 2.58, 1.1], [2.834, 4.962, 1.978], [3.732, 7.2, 0.872], [8.713, 7.628, 7.978], [5.777, 4.778, 2.222], [4.957, 4.497, 0.453], [0.766, 3.945, 1.591], [0.92, 6.357, 1.883], [8.605, 1.313, 1.279], [1.204, 6.944, 8.933], [1.888, 2.485, 8.535], [6.6, 6.668, 9.361], [1.578, 0.055, 0.844]]}}, "notes_on_the_results": {"known_limit": "A later test found that the cells of amorphous B₇₈H₂₂ at 1.967 g/cm³ (a packing of 90) have partly unmixed. On average, B is 96% of the atoms in a cell's richer half and 58% in the other, where a random mix would give about 85% and 71%. The means over the cells may therefore depend on their size, and needn't be a uniform film's. "}, "run_times": ["melt and quenches on learned NEPs in LAMMPS, and an anneal on PET-MAD-S 1.6, 6 runs (118 atoms): 4,134 to 8,764 s each on 4 vCPUs (AMD EPYC, Intel Xeon).", "r²SCAN+rVV10 relaxation in VASP, 6 runs (118 atoms): 275 to 1,122 s each on 16 vCPUs (AMD EPYC).", "r²SCAN response to a field in VASP, 3 runs (118 atoms): 437 to 630 s each on 16 vCPUs (AMD EPYC, Intel Xeon).", "r²SCAN+rVV10 force constants in VASP, 2 runs (118 atoms): 513 to 541 s each on 16 vCPUs (AMD EPYC, Intel Xeon).", "r²SCAN+rVV10 elastic constants in VASP, 5 runs (118 atoms): 438 to 604 s each on 16 vCPUs (AMD EPYC, Intel Xeon).", "HSE06 levels in VASP, 4 runs (118 atoms): 40 to 62 s each on 16 vCPUs (AMD EPYC, Intel Xeon).", "r²SCAN optical spectrum in VASP, 4 runs (118 atoms): 149 to 199 s each on 16 vCPUs (AMD EPYC).", "r²SCAN response to a field in VASP, with no result: 1,600 s on 16 vCPUs (AMD EPYC).", "r²SCAN+rVV10 elastic constants in VASP, with no result: 491 s on 16 vCPUs (AMD EPYC).", "r²SCAN+rVV10 force constants in VASP, with no result: 416 s on 16 vCPUs (AMD EPYC)."]}